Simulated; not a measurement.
{"material": "amorphous SiO₂/largely crystalline HfO₂ with an oxide layer of 75% Sr and 25% Nd", "family": "dipole layers between amorphous silica and largely crystalline hafnia", "design": {"dopant": "Nd", "codopant": "Sr", "share": 75}, "added_cations_1e14_per_cm2": {"Nd": 1.81, "Sr": 5.44}, "method": "Learned potentials made this structure. NEP89 quenched the two films, and PET-MAD relaxed them, and then, with every mass set to 25 u, melted the middle of the stack at 5000 K, held it at 3200 K for 4.5 ps, cooled it to 1400 K in 9 ps and then to 100 K, and relaxed it. r²SCAN in our DFT code at 500 eV (PAW, Γ point, dipole correction) then relaxed it for up to 12 steps, towards 0.12 eV/Å. Atoms tagged 0 stayed where the potentials put them, and those tagged 2 moved as one body. The undoped stacks' and crystalline oxides' values were calculated beforehand in our DFT code, with the same PAW files. A threshold shift is the vacuum step of a blank, which is the same stack with a layer of HfO₂, less this stack's. The learned potential is poor for open 4f shells, so it melted La in place of Nd, and only the DFT relaxation tells the two apart. There Nd is trivalent, with its 4f electrons held in the core, so their levels are left out of the gap.", "check_against_measurements": "This method missed its check: for six elements, differences between mean shifts were 0.32 V off, where 0.25 was allowed and predicting no change gives 0.44. That supports a large change's direction, and not its size. The other quantities are unchecked. No measured shift was compared for Nd. Measured with Sr alone, in other stacks: the most negative of five caps of unknown dose (Kirsch et al., Applied Physics Letters, 2008), whose shifts were 0.25 to 0.6 V in size (Sivasubramani et al., VLSI Symposium 2007).", "limits": "There is no silicon channel, gate metal or fixed charge, and the layer was put at the interface by hand. The potentials have no explicit long-range electrostatics. PET-MAD's energies favour large dipoles more than r²SCAN's do, so it probably exaggerates differences between layers. The slab's free faces can set its gap. The melt's height is fixed by an assumed volume for each oxide, which the added thickness mostly repeats.", "note": "This is one small glass. Its step scatters from glass to glass by 0.6 to 1.2 V, depending on the layer, so only the mean of many is a prediction. A state's shares are as our DFT code divides it among the atoms, and another division would give other shares.", "caution": "Some of these results are doubtful; see the notes after them.", "zero_of_the_shifts": "The blank only adds HfO₂ to HfO₂, which should shift nothing, yet its vacuum step lies 0.26 ± 0.05 V from that of the stack with no layer, for an unknown cause. So the zero of these shifts is unsure by about that much, and those from the blank were mostly more negative than the measured ones.", "threshold_shift_of_all_cells_V": {"mean": -0.955, "standard_error": 0.083, "cells": 128, "mean_from_the_stack_with_no_layer": -0.69}, "r2SCAN": {"vacuum_step_hafnia_less_silica_eV": 0.137, "slab_gap_eV": 3.796, "highest_filled_state_shares": {"O": 0.94, "Si": 0.03, "Hf": 0.01, "Sr": 0.01, "Nd": 0.0}, "lowest_empty_state_shares": {"O": 0.7, "Si": 0.19, "Hf": 0.01, "Sr": 0.05, "Nd": 0.04}, "threshold_shift_V": -2.522, "largest_force_left_eV_per_angstrom": 0.101, "dopants": {"Nd": {"effective_coordination_number": 4.55, "oxygen_bond_angstrom": 2.317, "share_of_its_oxygens_on_Si": 0.8, "share_of_its_oxygens_on_Hf": 0.3}, "Sr": {"effective_coordination_number": 5.91, "oxygen_bond_angstrom": 2.581, "share_of_its_oxygens_on_Si": 0.76, "share_of_its_oxygens_on_Hf": 0.41}}, "Si_O_Si_bridges": 39, "oxygens_on_one_Si": 18, "O_O_bonds": 0}, "structure_from_the_learned_potentials": {"cell_angstrom": [10.5, 10.5, 29.0], "elements": "O Si Si Si O O O Si O O O Si Si O Si O Si Si Si O Si O O Si O O O Si Si O O O O O Si O O Si O O Si O O O O Si O O Si O O O O Si O Si O O O Si Si O O Si O O O O O O O O Hf O O Hf O O O O Hf O O Hf Hf O Hf O O O Hf O Hf O O O O O Hf O Hf O O O Hf O O Hf O O Hf Hf O O Hf O O O O Hf Hf O O O O Hf O Hf O O Hf O O O Hf O O O Hf O Hf O O Hf Sr Sr O O Sr O Sr Sr O Sr O O Nd O O O Nd", "tags": "11100011111001000110111001011001110001011000001100101011000001110010000121212211121221122211111221212111221211112122221122111122221211222222112111111111111111111", "positions_angstrom": [[2.838, 3.136, 11.958], [3.773, 4.298, 11.358], [6.417, 7.302, 9.065], [1.159, 3.825, 5.857], [6.919, 7.622, 5.873], [6.469, 1.469, 6.094], [8.0, 2.694, 10.37], [8.154, 1.241, 9.854], [10.46, 7.12, 14.161], [6.09, 1.682, 12.648], [3.202, 5.778, 11.663], [8.874, 3.632, 6.183], [10.361, 4.846, 8.358], [1.769, 9.607, 13.04], [3.841, 4.795, 5.661], [1.033, 4.197, 7.444], [7.846, 0.888, 6.772], [9.919, 0.879, 16.03], [4.325, 9.54, 9.952], [4.77, 3.497, 5.262], [4.879, 3.152, 16.02], [9.78, 0.827, 9.902], [5.319, 4.233, 12.001], [8.081, 8.376, 6.757], [1.217, 0.791, 8.094], [0.302, 10.226, 15.211], [1.856, 8.238, 7.275], [5.936, 3.235, 13.18], [0.482, 10.488, 9.246], [8.982, 2.022, 6.476], [10.392, 9.069, 8.727], [5.585, 4.538, 16.558], [5.469, 8.403, 9.808], [5.962, 1.936, 16.418], [2.26, 1.358, 6.991], [3.602, 4.779, 7.26], [3.718, 9.927, 8.485], [9.096, 7.947, 13.882], [2.317, 4.683, 5.069], [7.495, 0.133, 10.896], [1.846, 9.004, 11.535], [7.567, 8.204, 8.316], [1.594, 2.268, 5.843], [10.159, 4.002, 5.231], [4.715, 6.122, 5.34], [6.066, 3.047, 6.145], [7.32, 3.857, 13.641], [4.929, 0.355, 10.65], [0.318, 7.854, 7.75], [0.245, 6.421, 8.524], [1.438, 10.256, 10.516], [8.157, 9.908, 6.216], [3.387, 8.77, 11.05], [4.162, 3.597, 8.203], [0.364, 1.333, 13.1], [6.11, 0.308, 11.805], [7.372, 3.883, 5.621], [3.384, 2.216, 7.804], [7.768, 0.681, 8.357], [3.17, 9.232, 7.108], [5.41, 7.195, 6.349], [3.985, 3.994, 9.739], [7.069, 6.501, 10.261], [0.367, 10.311, 13.577], [5.585, 6.609, 7.864], [2.811, 0.039, 6.215], [2.319, 5.473, 14.366], [9.612, 7.793, 6.63], [8.996, 4.578, 7.505], [4.389, 8.449, 6.417], [5.712, 3.369, 7.717], [0.929, 7.713, 11.42], [4.195, 10.492, 23.503], [9.261, 6.38, 17.946], [5.668, 10.493, 22.118], [2.869, 10.33, 19.696], [2.903, 8.749, 23.875], [8.188, 6.991, 21.923], [4.723, 0.305, 19.066], [9.726, 0.341, 17.566], [0.63, 1.847, 18.364], [8.191, 3.492, 21.924], [8.136, 7.211, 12.785], [4.195, 3.492, 23.505], [6.779, 5.245, 22.409], [1.679, 3.651, 18.347], [0.273, 5.226, 18.663], [5.662, 6.993, 22.115], [0.096, 1.742, 23.926], [0.096, 8.743, 23.928], [6.026, 1.694, 18.491], [2.051, 1.789, 20.183], [8.49, 3.422, 19.846], [7.121, 1.725, 20.255], [4.787, 3.154, 19.146], [2.942, 10.493, 21.917], [5.343, 8.741, 23.931], [3.941, 8.464, 19.143], [9.447, 3.492, 23.506], [7.197, 3.466, 18.293], [1.529, 5.247, 22.404], [5.508, 9.044, 16.54], [1.494, 6.795, 18.18], [1.709, 8.767, 20.341], [1.532, 1.744, 22.402], [0.411, 6.995, 22.113], [6.998, 8.794, 20.259], [6.782, 1.742, 22.411], [6.556, 6.96, 18.41], [9.704, 1.616, 19.88], [5.76, 8.904, 18.445], [8.269, 6.953, 19.675], [5.667, 3.493, 22.118], [6.98, 5.145, 20.25], [1.532, 8.745, 22.401], [0.416, 10.494, 22.112], [0.094, 5.244, 23.928], [5.341, 5.244, 23.931], [9.418, 8.648, 19.442], [3.003, 3.668, 19.803], [9.445, 6.993, 23.505], [8.193, 10.486, 21.925], [7.193, 10.468, 18.203], [1.678, 5.254, 20.329], [0.363, 2.177, 16.247], [8.531, 10.38, 19.738], [2.94, 3.495, 21.921], [9.45, 10.49, 23.504], [8.154, 5.245, 23.879], [8.156, 1.745, 23.88], [1.292, 6.069, 12.952], [2.9, 5.248, 23.874], [4.043, 5.538, 19.376], [1.776, 0.186, 18.156], [6.781, 8.743, 22.408], [2.936, 7.002, 21.919], [0.415, 3.495, 22.113], [2.904, 1.745, 23.874], [4.192, 6.994, 23.503], [5.344, 1.742, 23.931], [2.676, 7.056, 19.731], [0.187, 4.486, 12.587], [8.154, 8.742, 23.881], [5.79, 5.044, 18.536], [8.337, 4.752, 11.57], [8.174, 3.614, 15.986], [9.71, 3.542, 18.182], [9.511, 5.243, 20.213], [2.064, 3.13, 14.628], [6.009, 9.554, 12.792], [8.875, 8.427, 10.844], [10.463, 8.382, 17.074], [8.534, 1.227, 15.318], [5.43, 7.13, 12.286], [4.822, 3.169, 14.361], [8.398, 8.503, 15.217], [6.738, 10.199, 15.17], [10.301, 4.26, 9.816], [3.434, 2.824, 16.512], [9.613, 9.38, 13.032], [0.715, 2.694, 11.264]]}, "structure_after_r2SCAN": {"cell_angstrom": [10.5, 10.5, 29.0], "elements": "O Si Si Si O O O Si O O O Si Si O Si O Si Si Si O Si O O Si O O O Si Si O O O O O Si O O Si O O Si O O O O Si O O Si O O O O Si O Si O O O Si Si O O Si O O O O O O O O Hf O O Hf O O O O Hf O O Hf Hf O Hf O O O Hf O Hf O O O O O Hf O Hf O O O Hf O O Hf O O Hf Hf O O Hf O O O O Hf Hf O O O O Hf O Hf O O Hf O O O Hf O O O Hf O Hf O O Hf Sr Sr O O Sr O Sr Sr O Sr O O Nd O O O Nd", "tags": "11100011111001000110111001011001110001011000001100101011000001110010000121212211121221122211111221212111221211112122221122111122221211222222112111111111111111111", "positions_angstrom": [[2.761, 3.068, 11.838], [3.736, 4.244, 11.339], [6.42, 7.293, 9.058], [1.159, 3.825, 5.857], [6.919, 7.622, 5.873], [6.469, 1.469, 6.094], [7.982, 2.636, 10.4], [8.159, 1.196, 9.861], [10.453, 7.047, 14.122], [6.144, 1.594, 12.622], [3.196, 5.715, 11.736], [8.874, 3.632, 6.183], [10.361, 4.846, 8.358], [1.778, 9.461, 13.0], [3.841, 4.795, 5.661], [1.033, 4.197, 7.444], [7.846, 0.888, 6.772], [9.903, 0.707, 15.945], [4.319, 9.496, 9.946], [4.77, 3.497, 5.262], [4.872, 2.927, 15.902], [9.801, 0.84, 9.903], [5.286, 4.12, 11.943], [8.081, 8.376, 6.757], [1.217, 0.791, 8.094], [0.308, 10.063, 15.14], [1.856, 8.238, 7.275], [5.919, 3.142, 13.119], [0.49, 10.48, 9.248], [8.982, 2.022, 6.476], [10.392, 9.069, 8.727], [5.52, 4.329, 16.444], [5.482, 8.386, 9.802], [6.007, 1.75, 16.244], [2.26, 1.358, 6.991], [3.602, 4.779, 7.26], [3.718, 9.927, 8.485], [9.087, 7.869, 13.835], [2.317, 4.683, 5.069], [7.513, 0.048, 10.865], [1.835, 8.894, 11.483], [7.567, 8.204, 8.316], [1.594, 2.268, 5.843], [10.159, 4.002, 5.231], [4.715, 6.122, 5.34], [6.066, 3.047, 6.145], [7.28, 3.799, 13.592], [4.927, 0.29, 10.677], [0.318, 7.854, 7.75], [0.245, 6.421, 8.524], [1.436, 10.185, 10.504], [8.157, 9.908, 6.216], [3.375, 8.68, 10.996], [4.162, 3.597, 8.203], [0.399, 1.2, 13.036], [6.141, 0.221, 11.792], [7.372, 3.883, 5.621], [3.384, 2.216, 7.804], [7.768, 0.681, 8.357], [3.17, 9.232, 7.108], [5.41, 7.195, 6.349], [3.977, 4.035, 9.717], [7.068, 6.469, 10.237], [0.38, 10.181, 13.518], [5.585, 6.609, 7.864], [2.811, 0.039, 6.215], [2.204, 5.253, 14.396], [9.612, 7.793, 6.63], [8.996, 4.578, 7.505], [4.389, 8.449, 6.417], [5.712, 3.369, 7.717], [0.908, 7.614, 11.346], [4.196, 10.278, 23.346], [9.255, 6.189, 17.791], [5.668, 10.279, 21.961], [2.864, 10.103, 19.542], [2.903, 8.535, 23.718], [8.188, 6.777, 21.767], [4.71, 0.093, 18.897], [9.696, 0.166, 17.47], [0.638, 1.642, 18.275], [8.191, 3.278, 21.768], [8.135, 7.112, 12.746], [4.196, 3.278, 23.349], [6.78, 5.031, 22.252], [1.693, 3.443, 18.188], [0.269, 5.026, 18.51], [5.663, 6.779, 21.959], [0.097, 1.528, 23.769], [0.096, 8.529, 23.771], [6.01, 1.487, 18.349], [2.041, 1.576, 20.02], [8.48, 3.222, 19.704], [7.106, 1.502, 20.086], [4.784, 2.949, 19.012], [2.942, 10.279, 21.76], [5.344, 8.527, 23.774], [3.929, 8.254, 18.98], [9.448, 3.278, 23.349], [7.188, 3.266, 18.147], [1.529, 5.032, 22.247], [5.46, 8.837, 16.378], [1.506, 6.581, 18.026], [1.701, 8.549, 20.181], [1.533, 1.53, 22.246], [0.412, 6.781, 21.956], [6.996, 8.595, 20.087], [6.783, 1.528, 22.254], [6.538, 6.749, 18.262], [9.693, 1.418, 19.767], [5.741, 8.697, 18.27], [8.256, 6.757, 19.518], [5.668, 3.279, 21.962], [6.978, 4.934, 20.098], [1.532, 8.531, 22.244], [0.417, 10.28, 21.955], [0.094, 5.03, 23.772], [5.341, 5.03, 23.775], [9.413, 8.452, 19.307], [2.999, 3.47, 19.657], [9.446, 6.779, 23.348], [8.194, 10.272, 21.768], [7.169, 10.267, 18.009], [1.659, 5.044, 20.17], [0.358, 1.993, 16.151], [8.508, 10.18, 19.577], [2.94, 3.281, 21.765], [9.45, 10.276, 23.348], [8.154, 5.031, 23.722], [8.157, 1.531, 23.723], [1.27, 5.942, 12.974], [2.9, 5.034, 23.718], [4.028, 5.322, 19.24], [1.746, -0.048, 18.013], [6.781, 8.529, 22.252], [2.936, 6.788, 21.762], [0.415, 3.281, 21.956], [2.904, 1.531, 23.717], [4.193, 6.78, 23.347], [5.344, 1.528, 23.774], [2.674, 6.846, 19.582], [0.107, 4.408, 12.577], [8.154, 8.528, 23.725], [5.775, 4.839, 18.413], [8.295, 4.713, 11.545], [8.191, 3.452, 15.9], [9.71, 3.333, 18.057], [9.503, 5.053, 20.056], [2.052, 2.898, 14.601], [6.042, 9.476, 12.794], [8.901, 8.313, 10.802], [10.508, 8.228, 17.019], [8.546, 1.073, 15.201], [5.493, 7.056, 12.331], [4.767, 3.03, 14.25], [8.372, 8.429, 15.149], [6.732, 10.082, 15.117], [10.284, 4.237, 9.805], [3.468, 2.46, 16.399], [9.614, 9.276, 12.956], [0.628, 2.66, 11.291]]}, "notes_on_the_results": {"known_limit": "Where our DFT code holds a lanthanide's 4f shell in the core, it uses pslibrary's PAW files with an added f projector. That projector was set by agreement with VASP, so a repeat in VASP isn't wholly independent. "}, "run_times": ["melt and quench of 2 cells with the learned potential PET-MAD, 64 runs (161 atoms): 1,930 to 5,712 s each on 4 vCPUs (AMD EPYC, Intel Xeon).", "r²SCAN relaxation in our DFT code, 128 runs (161 atoms): 146 to 1,354 s each on 16 vCPUs (AMD EPYC, Intel Xeon).", "HSE06 single point in our DFT code, 4 runs (161 atoms): 535 to 1,103 s each on 16 vCPUs (AMD EPYC, Intel Xeon)."]}